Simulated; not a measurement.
{"formula": "Hf3O3N2", "space_group": "Cmc2_1", "property": "electric field gradients and quadrupole couplings", "method": {"name": "r²SCAN", "program": "dft", "known_error": "In our tests on 74 crystals, 83 quadrupole couplings of various elements lay typically 10% from the measured ones, and within 25% four times in five, though small ones can be far off."}, "notes": ["The gradients are for atoms at rest. Vzz is the tensor's principal value of largest size. A coupling is the size of eQVzz/h, for the isotope's tabulated quadrupole moment Q (Stone, IAEA, INDC(NDS)-0833, 2021). A site's number counts its element's sites in the structure's order.", "Spin–orbit coupling is left out, which can move the gradients at and beside Hf. In our tests it moved some heavy elements' by next to nothing, and Bi's in Bi₂Se₃ by over half.", "The remaining notes are on the crystal's structure and ground state.", "The gap in r²SCAN is typically 20 to 30% too narrow, by our tests."], "caution": "Some of these results are doubtful; see the notes after them.", "values": {"sites": {"Hf1": {"Vzz_1e21_V_per_m2": -19.4, "asymmetry": 0.98, "isotope": "177Hf", "quadrupole_coupling_size_MHz": 1578, "highest_NQR_line_MHz": 303}, "Hf2": {"Vzz_1e21_V_per_m2": -25.2, "asymmetry": 0.72, "isotope": "177Hf", "quadrupole_coupling_size_MHz": 2052, "highest_NQR_line_MHz": 416}, "Hf3": {"Vzz_1e21_V_per_m2": -32.9, "asymmetry": 0.17, "isotope": "177Hf", "quadrupole_coupling_size_MHz": 2683, "highest_NQR_line_MHz": 573}, "O1": {"Vzz_1e21_V_per_m2": -1.14, "asymmetry": 0.96, "isotope": "17O", "quadrupole_coupling_size_MHz": 0.704, "highest_NQR_line_MHz": 0.188}, "O2": {"Vzz_1e21_V_per_m2": -0.8, "asymmetry": 0.02, "isotope": "17O", "quadrupole_coupling_size_MHz": 0.495, "highest_NQR_line_MHz": 0.149}, "O3": {"Vzz_1e21_V_per_m2": -0.5, "asymmetry": 1.0, "isotope": "17O", "quadrupole_coupling_size_MHz": 0.312, "highest_NQR_line_MHz": 0.082}, "N1": {"Vzz_1e21_V_per_m2": 2.6, "asymmetry": 0.35, "Vzz_axis": "along a", "isotope": "14N", "quadrupole_coupling_size_MHz": 1.28, "highest_NQR_line_MHz": 1.08}, "N2": {"Vzz_1e21_V_per_m2": 1.04, "asymmetry": 0.83, "Vzz_axis": "at 75° to its shortest bond (to Hf)", "isotope": "14N", "quadrupole_coupling_size_MHz": 0.514, "highest_NQR_line_MHz": 0.492}}}, "structure": {"cell": {"a": 3.939, "b": 10.621, "c": 10.708}, "sites": [["Hf", "4a", 0, 0.1362, 0], ["Hf", "4a", 0, 0.1363, 0.3851], ["Hf", "4a", 0, 0.1847, 0.6949], ["O", "4a", 0, 0.0438, 0.5631], ["O", "4a", 0, 0.2455, 0.2066], ["O", "4a", 0, 0.309, 0.8646], ["N", "4a", 0, 0.0475, 0.8316], ["N", "4a", 0, 0.294, 0.5213]], "relaxed_in": "r²SCAN", "starting_structure": "a calculated one from the Alexandria database"}, "ground_state": {"method": "r²SCAN", "program": "dft", "energy_above_hull_meV_per_atom": 89, "magnetic_order": "none"}, "notes_on_the_results": {"notes": ["By Löwdin's projections, N1's p orbital along the axis of Vzz holds 1.40 electrons, and the two across it 1.44 each on average; N2's p orbital along the axis of Vzz holds 1.45 electrons, and the two across it 1.46 each on average. These counts move charge from anions to cations, so they compare only between sites with like neighbours, and to about 0.03 electron. In our tests an imbalance of under 0.2 electron followed the gradient poorly.", "Where the asymmetry is near 1, Vzz's sign and axis say little.", "The remaining notes are on the crystal's structure and ground state.", "The crystal lies 89 meV per atom above another structure of this formula, one from our own calculations in space group Cmc2_1 too but with its atoms arranged differently."]}, "run_times": {"this_property": ["r²SCAN single point with electric field gradients (16 atoms, 180 k-points): 35 s on 4 vCPUs (AMD EPYC).", "r²SCAN single point (16 atoms, 180 k-points): 47 s on 4 vCPUs (AMD EPYC).", "Together these used 5.5 vCPU-minutes."]}}